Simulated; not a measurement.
{"formula": "Tb3CuSiSe7", "space_group": "P6_3", "property": "point defect", "of": {"defect": "Zr on Tb's site"}, "method": {"name": "HSE06 supercell at one k-point, with the atoms held where r²SCAN left them after a search in PBEsol, and corrected for its size", "program": "VASP 6.6.1, with our DFT code for the band gap and the permittivities, and pydefect 0.10.1 for the correction"}, "notes": ["Charges from +1 to −1 were calculated, in a supercell of 48 atoms whose images lie 10.3 Å apart. There, at one mean-value k-point, away from Γ, VASP relaxed eleven defect structures with PBEsol, and then, with r²SCAN, the best at each charge that the defect held. A relaxation stops, often at its first step in the second functional, once it is predicted to gain under 4 meV more in the first or 8 meV in the second, and that gain is counted. One that runs out of steps may have up to 50 meV left. The size correction (after Kumagai and Oba) uses a static permittivity of 15.8 to 17.4 by axis.", "VASP then ran HSE06 on four of the defect's structures and on the perfect cell, with the atoms held. Those are the states that were stable in r²SCAN or might become so, with any other spin that lay lowest in PBEsol but that neither of the two could hold, and the hybrid hasn't tested any other charge. The valence-band top is the perfect cell's highest level, moved by r²SCAN's step from its k-point to the true top, and the gap of 2.4 eV is HSE06's by our DFT code. The 4f electrons of Tb are held in the core, so any band edge, level or trapping that they would bring is left out.", "Where Zr has a partly filled d or f shell, its levels are less sure, since its structures and spins come from semilocal functionals, and a hybrid too can misplace such a shell.", "Only the nearest neighbours are listed, so longer bonds may be left out.", "The remaining notes are on the crystal's structure and ground state.", "Tb is calculated as trivalent, with its 4f electrons held in the core, so their moment and levels are left out. Its PAW file is pslibrary's, regenerated with an added f projector that was set by agreement with VASP.", "r²SCAN puts Cu's and Ag's filled d levels too high, so such a compound's gap is typically 0.6 to 1.1 eV too narrow, and can close."], "values": {"host_band_gap_eV": 2.35, "stable_charges": [1, 0], "transition_levels": [{"charges": "+1/0", "above_valence_band_eV": 1.56, "below_conduction_band_eV": 0.79}]}, "structure": {"cell": {"a": 10.329, "c": 6.017}, "sites": [["Tb", "6c", 0.1328, 0.3562, 0], ["Cu", "2a", 0, 0, 0.452], ["Si", "2b", "1/3", "2/3", 0.5903], ["Se", "2b", "1/3", "2/3", 0.2162], ["Se", "6c", 0.0985, 0.2595, 0.468], ["Se", "6c", 0.1017, 0.5794, 0.7425]], "relaxed_in": "r²SCAN", "starting_structure": "a calculated one from the Materials Project"}, "ground_state": {"method": "r²SCAN", "program": "our DFT code", "energy_above_hull_meV_per_atom": 0, "magnetic_order_without_4f_moments": "none"}, "notes_on_the_results": {"notes": ["As the Fermi level rises through the gap, the defect's charge goes from +1 to 0. (+1/0) lies 1.56 eV above the valence-band top and 0.79 eV below the conduction-band bottom. No negative state was found to be stable in the gap (though the crossing (0/−1) lies only 0.04 eV inside the conduction band).", "Counting from the valence-band top, the study from r²SCAN's energies, in the same gap, has (+1/0) at 1.63 eV; (0/−1) unsettled at 2.34 eV. That study's energy at a charge of 0 isn't plain r²SCAN's, whose self-interaction tends to spread a carrier. The trapped electron's energy is taken from its orbital, as calculated in the same structure without that carrier.", "At a charge of +1, it has 8 Se at 2.72 to 3.20 Å and 1 Cu at 3.07 Å, where Tb had 8 Se at 2.87 to 3.32 Å and 1 Cu at 3.23 Å. At a charge of 0, with one unpaired electron and 86% of the atoms' spin on one Zr, it has 8 Se at 2.79 to 3.23 Å and 1 Cu at 3.17 Å, where Tb had 8 Se at 2.87 to 3.32 Å and 1 Cu at 3.23 Å.", "With self-interaction taken out, the study in r²SCAN traps an electron 0.73 eV from the conduction-band bottom, at a charge of 0. Methods can differ by half an eV or more on such a carrier, even on one structure."], "on_the_method": {"known_error": "Twenty donors' levels were 0.13 eV from measured ones on average, but the eight deeper than 0.1 eV were 0.3 off and the worst 1.2."}}, "run_times": {"this_property": ["Our DFT code, r²SCAN single point (24 atoms, 36 k-points): 37 s on 4 vCPUs (Intel Xeon).", "Our DFT code, HSE06 single point with band energies (24 atoms, 36 k-points, bands at 2 k-points): 7.5 min on 32 vCPUs (Intel Xeon).", "Our DFT code, r²SCAN single point with band energies (24 atoms, 45 k-points, bands at 4 k-points): 41 s on 4 vCPUs (Intel Xeon).", "Our DFT code, r²SCAN DFPT Γ-point phonons, permittivity and Born charges with their ground state (24 atoms, 45 k-points, 288-point k-mesh for the field's response in a reduced basis): 69 min on 16 vCPUs (AMD EPYC).", "pydefect, finite-size charge corrections, 20 runs: 2 to 4 s each on 4 vCPUs, summing to 57 s.", "Its runs, timed or not, include those on the perfect crystal, and the semilocal search for the defect's structures."]}}